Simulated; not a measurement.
{"formula": "MgTiSn(PO4)3", "space_group": "R3c", "property": "band gap", "method": {"name": "HSE06, without phonons or spin–orbit coupling, but for the values that name the coupling", "program": "dft", "known_error": "In our tests on seven magnetic oxides of Ti or V, HSE06's gap was 0.9 to 2.2 eV wider than the measured one."}, "notes": ["HSE06 can hold up moments and open a false gap in a compound that is really a metal, as many with one d electron or a mixed valence are.", "That is with the moments along c, and is only an estimate, since a magnet's band edges may be other states in the two methods.", "The remaining notes are on the crystal's structure and ground state.", "r²SCAN+U can choose the wrong magnetic order, or give one to a crystal that really has none.", "A U can give moments to a compound with one d electron that really has none, as it does the metal SrVO₃, and VO₂, whose ions really pair."], "caution": "The crystal's structure or ground state is in some doubt; see the notes after the results.", "structure": {"cell": {"a": 8.684, "c": 20.731}, "sites": [["Mg", "6a", 0, 0, -0.0003], ["Ti", "6a", 0, 0, 0.1394], ["Sn", "6a", 0, 0, 0.3516], ["P", "18b", -0.0012, 0.2975, 0.2446], ["O", "18b", 0.013, 0.1789, 0.9208], ["O", "18b", 0.1304, 0.4647, 0.9732], ["O", "18b", 0.1409, 0.4605, 0.8517], ["O", "18b", 0.1637, 0.4832, 0.2374]], "relaxed_in": "r²SCAN+U (U = 1.4 eV on Ti)", "starting_structure": "a calculated one from the Materials Project"}, "values": {"band_gap_eV": 2.48, "gap_type": "direct", "valence_top_at": "Γ", "conduction_bottom_at": "Γ", "least_direct_gap_eV": 2.48, "band_gap_with_spin_orbit_eV": 2.48, "sizes_of_the_largest_moments_within_atomic_spheres_μB": {"Ti": 0.71}}, "ground_state": {"method": "r²SCAN+U", "program": "dft", "energy_above_hull_meV_per_atom": 39, "band_gap_eV": 1.57, "band_gap_with_spin_orbit_eV": 1.58, "magnetic_order": "ferromagnetic", "kind_of_order_is_decided_in_this_method": false}, "notes_on_the_results": {"notes": ["Both edges belong to the majority spin.", "Spin–orbit coupling doesn't change the gap in r²SCAN+U on this structure, and so is taken not to change HSE06's.", "The remaining notes are on the crystal's structure and ground state.", "The magnetic order is undecided, since the lowest states are too close to rank with confidence."]}, "run_times": {"this_property": ["HSE06 single point with band energies (36 atoms, 16 k-points, bands at 2 k-points, spin-polarised): 97 s on 16 vCPUs (AMD EPYC)."]}}